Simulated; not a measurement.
{"formula": "YAcCu2Ge2", "space_group": "P-3m1", "property": "band gap", "method": {"name": "HSE06, without phonons or spin–orbit coupling", "program": "dft", "known_error": "In our tests HSE06 closed several narrow gaps, of up to 0.3 eV, and an optical one of 0.75 eV. A zero can also be false where the real crystal has a lower symmetry."}, "structure": {"cell": {"a": 4.284, "c": 8.071}, "sites": [["Y", "1a", 0, 0, 0], ["Ac", "1b", 0, 0, 0.5], ["Cu", "2d", "1/3", "2/3", 0.2153], ["Ge", "2d", "1/3", "2/3", 0.7736]], "relaxed_in": "r²SCAN", "starting_structure": "a calculated one from the Alexandria database"}, "values": {"band_gap_eV": 0.0, "band_gap_with_spin_orbit_eV": null}, "ground_state": {"method": "r²SCAN", "program": "dft", "energy_above_hull_meV_per_atom": 0, "band_gap_eV": 0.0, "band_gap_with_spin_orbit_eV": 0.0, "magnetic_order": "none"}, "notes_on_the_results": {"notes": ["HSE06 with spin–orbit coupling wasn't run, since so plain a metal would have no gap with it either."]}, "run_times": {"this_property": ["HSE06 single point with band energies (6 atoms, 196 k-points, bands at 4 k-points): 67 s on 16 vCPUs (Intel Xeon)."]}}